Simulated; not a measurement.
{"formula": "Ir4Ge3Si", "space_group": "Pm", "property": "surface energy and work function", "of": {"face": "(1 0 0)", "terminations": ["half a plane of Ge, with 2 Ir at 1.09 Å and Ge at 2.12 Å beneath it as cut", "half a plane of Ge, with Ge at 0.66 Å, 2 Ir at 1.73 Å and Si at 2.76 Å beneath it as cut"]}, "method": {"name": "r²SCAN on a slab", "program": "dft", "known_error": "In our r²SCAN tests, work functions were 0.2 eV too low on average and up to 0.7 (37 faces of 16 crystals), and five elements' mean surface energies within 21% of measurement; compounds' are untested."}, "notes": ["The surface stress is rough: in our test on one face of a metal, it went from 0.8 to 1.9 N/m with the mesh and the thickness.", "The cut leaves half of one plane on each side, and a face that ends in a whole plane can have very different values.", "The cut breaks 27.3 Ir–Ge (2.48 to 2.62 Å) and 9.1 Ir–Ir (2.87 to 2.88 Å) bonds per nm², for the two new faces together.", "The slab's two sides differ, so its energy and stress are their means, and any pair of numbers is in the order of the terminations.", "The slab is bare and stoichiometric. A learned potential (PET-OMat) chose its cut and starting positions, from which r²SCAN relaxed it, with its middle held. A reconstruction may have been missed, and no other thickness was tried.", "The values leave out spin–orbit coupling."], "values": {"mean_surface_energy_J_per_m2": 2.07, "work_function_eV": [4.74, 4.57], "mean_tensile_surface_stress_averaged_over_directions_N_per_m": 2.0, "outer_atoms_move_out_from_slab_middle_A": [{"Ge": -0.19}, {"Ge": -0.2}]}, "structure": {"cell": {"a": 5.56, "b": 3.517, "c": 6.252, "beta": 89.94}, "sites": [["Ir", "1a", 0, 0, 0], ["Ir", "1a", 0.4898, 0, 0.9203], ["Ir", "1b", -0.0016, 0.5, 0.4274], ["Ir", "1b", 0.4931, 0.5, 0.5178], ["Ge", "1a", 0.3052, 0, 0.2936], ["Ge", "1a", 0.8066, 0, 0.6409], ["Ge", "1b", 0.6874, 0.5, 0.1403], ["Si", "1b", 0.1832, 0.5, 0.7917]], "relaxed_in": "r²SCAN", "starting_structure": "a calculated one from the Open Quantum Materials Database", "slab": {"atoms": 48, "thickness_A": 16.7, "surface_cell": {"a": 6.25, "b": 7.03, "gamma": 90.0}}}, "ground_state": {"method": "r²SCAN", "program": "dft", "energy_above_hull_meV_per_atom": 29, "magnetic_order": "none"}, "notes_on_the_results": {"notes": ["Another cut of this face gives 2.19 J/m², as the mean of its two sides."]}, "run_times": {"this_property": ["The learned potential PET-OMat, first guess at the structure, which DFT may not use (8 atoms): 8 s on 4 vCPUs (AMD EPYC).", "The learned potential PET-OMat, screening and relaxations of candidate slabs, 4 runs (at most 112 atoms): from 46 s (1 face) to 3.1 min (13 faces) on 16 vCPUs, summing to 6.2 min.", "r²SCAN relaxation in a fixed cell, 4 runs (cell with vacuum): from 49 s (24 atoms, 77 k-points, 5 steps) to 3.2 min (48 atoms, 36 k-points, 7 steps) on 16 vCPUs (Intel Xeon), summing to 6.8 min.", "r²SCAN single point, 8 runs: from 30 s (8 atoms, 1,728 k-points) to 2.5 min (24 atoms, 160 k-points, cell with vacuum) on 16 vCPUs (Intel Xeon), summing to 11 min.", "Together these used 6.4 vCPU-hours.", "These runs were for 4 cuts of its faces together."]}}